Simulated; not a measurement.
{"formula": "LaAu2Al", "space_group": "R-3m", "property": "optical response and colour of a metal", "method": {"name": "r²SCAN", "program": "dft", "known_error": "In our tests on 21 metals, its reflectance near 633 nm missed the measured one by 4 percentage points in the median, but by 19 to 28 in copper, TiN and AuAl₂, and in an earlier test by 38 in VN."}, "notes": ["The spectrum is that of independent particles, without local fields or spin–orbit coupling. The free electrons' damping isn't calculated, but taken as 0.1 eV. The transitions between bands are smeared by 0.1 eV, and their lifetimes, which would smooth peaks and dips, are left out.", "A reflectance is a flat surface's at normal incidence, and the colour is that of its mirror reflection in daylight. They and ε are means over polarisations. The film is free-standing and has that mean ε, and the sunlight is AM1.5G. The sphere is far smaller than the wavelength, and a value for a range is a mean over photon energy.", "r²SCAN puts the filled d bands of Au too high, so any transitions from them begin too low, in a true metal by some tenths of an eV. r²SCAN misplaces the f levels of La, so the transitions from or to them are unreliable.", "The lowest plasmon is taken as the first energy at which ε₁ rises through zero with an ε₂ under 2, or under 5 if that zero is sharp. The strongest peak of energy loss can lie far higher. Over 8 eV ε₁ often grazes zero, so the plasmon can be many eV wide, and another zero could have counted. Its energy hasn't been tested against measurement."], "values": {"unscreened_plasma_energy_of_free_electrons_eV": 5.3, "least_unscreened_plasma_energy_over_polarisations_eV": 3.47, "polarisation_of_plasmon_and_onset": "across c", "lowest_plasmon_eV": 12.38, "interband_onset_eV": null, "reflectance_percent": {"450 nm": 47, "550 nm": 48, "633 nm": 56, "650 nm": 60}, "permittivity_at_633_nm": {"ε1": -3.5, "ε2": 7.6}, "interband_ε2": {"0.5 eV": 79, "0.75 eV": 51, "1 eV": 26, "1.25 eV": 16, "1.5 eV": 10, "2 eV": 7.5, "3 eV": 8.3, "5 eV": 7.0}, "plasmonic_quality_−ε1/ε2_at_633_nm": 0.46, "colour_CIELAB": {"L*": 75, "a*": 3, "b*": 2, "C*": 4}, "sunlight_absorbed_by_an_opaque_piece_percent": 36, "daylight_through_a_10_nm_film_percent": 42, "width_of_hyperbolic_range_eV": 0.0, "absorption_of_a_small_sphere_in_water_um2_per_um3": {"400 to 700 nm": 28, "700 to 1350 nm": 5.5}, "mean_interband_ε2_from_800_to_2500_nm": 33}, "structure": {"cell": {"a": 4.414, "c": 16.15}, "sites": [["La", "3a", 0, 0, 0], ["Au", "6c", 0, 0, 0.2142], ["Al", "3b", 0, 0, 0.5]], "relaxed_in": "r²SCAN", "starting_structure": "a calculated one from the Alexandria database"}, "ground_state": {"method": "r²SCAN", "program": "dft", "energy_above_hull_meV_per_atom": 78, "magnetic_order": "none"}, "notes_on_the_results": {"notes": ["The free electrons' plasma energy is 5.30 eV (6.0 across c and 3.5 along c). The plasmon is given for light polarised across c, where the crystal conducts best. That polarisation's ε₁ first rises through zero at 3.24 eV, but with an ε₂ of 4.7 that is too damped to count as a plasmon. With such a loss a zero counts only if its width is under a fifth of its energy, and this one's width is 1.02 eV. The lowest zero that is sharp, or has little loss, is the plasmon at 12.38 eV.", "Up to 8 eV, the mean ε₂ of the transitions between bands has local peaks of 10 at 2.4 eV and 9.6 at 4.3 eV. For light polarised across c, the ε₂ of the transitions between bands is already over 1 at 0.3 eV, the lowest energy that is looked at, so no onset is given. A clear window, in which it stays under 1 just above the plasmon, is looked for only where the plasmon lies under 5 eV.", "At 633 nm, by axis, ε is −7.1 + 6.3i across c and 3.6 + 10i along c. Depending on the polarisation, it reflects 65% across c and 38% along c, a contrast of 28 points by the unrounded values.", "Between 0.5 and 5 eV, a small sphere of it in water absorbs with its most prominent peak at 3.08 eV, where its cross-section for each volume is 44 μm² per μm³ and ε is −1.4 + 5.2i for the polarisation that absorbs most. By 5 eV that cross-section has risen further, to 63. The sphere's plasmon needs ε₁ near −3.5 and a small ε₂.", "From 1.58 eV to 3.20 eV, ε₁ is negative for one polarisation and positive for another, and that is the widest of several such stretches. But to count as hyperbolic it has to be larger in size than ε₂ in both, and no such range is 0.05 eV wide. Within that stretch it comes nearest at 2.12 eV, where ε is −4.2 + 8.1i across c and 4.7 + 11i along c."]}, "run_times": {"this_property": ["r²SCAN single point with independent-particle optics (4 atoms, 700 k-points, 175-point k-mesh for the optics, 66 bands, k·p interpolation between the k-points): 41 s on 4 vCPUs (Intel Xeon)."]}}